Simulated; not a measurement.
{"formula": "Hg2Tl6Se2S", "space_group": "C2/m", "property": "electric field gradients and quadrupole couplings", "method": {"name": "r²SCAN+rVV10", "program": "dft", "known_error": "These runs use's own PAW data, which differ from the ground state's."}, "notes": ["The gradients are for atoms at rest. Vzz is the tensor's principal value of largest size. A coupling is the size of eQVzz/h, for the isotope's tabulated quadrupole moment Q (Stone, IAEA, INDC(NDS)-0833, 2021). A site's number counts its element's sites in the structure's order.", "Spin–orbit coupling is left out, which can move the gradients at and beside Hg and Tl. In our tests it moved some heavy elements' by next to nothing, and Bi's in Bi₂Se₃ by over half.", "The remaining notes are on the crystal's structure and ground state.", "The ground state's two gaps alone don't show whether spin–orbit coupling has inverted the bands.", "With spin–orbit coupling a gap in r²SCAN+rVV10 is usually too narrow, unless the bands are inverted, so it needn't be nearer the real one than the gap without."], "caution": "Some of these results are doubtful; see the notes after them.", "structure": {"cell": {"a": 7.667, "b": 13.282, "c": 7.145, "beta": 111.83}, "sites": [["Hg", "4g", 0, 0.1699, 0], ["Tl", "4i", 0.2638, 0, 0.2749], ["Tl", "8j", 0.2604, 0.1489, 0.7472], ["Se", "4h", 0, 0.3147, 0.5], ["S", "2c", 0, 0, 0.5]], "relaxed_in": "r²SCAN+rVV10", "starting_structure": "a calculated one from the Alexandria database"}, "values": {"sites": {"Hg": {"Vzz_1e21_V_per_m2": 7.07, "asymmetry": 0.13, "Vzz_axis": "at 56° to its shortest bond (to Tl)", "isotope": "201Hg", "quadrupole_coupling_size_MHz": 66.1, "highest_NQR_line_MHz": 33.2}, "Tl1": {"Vzz_1e21_V_per_m2": 7.98, "asymmetry": 0.82}, "Tl2": {"Vzz_1e21_V_per_m2": 9.73, "asymmetry": 0.07}, "Se": {"Vzz_1e21_V_per_m2": -7.46, "asymmetry": 0.64}, "S": {"Vzz_1e21_V_per_m2": 4.02, "asymmetry": 0.7, "isotope": "33S", "quadrupole_coupling_size_MHz": 6.75, "highest_NQR_line_MHz": 3.64}}}, "ground_state": {"method": "r²SCAN+rVV10", "program": "dft", "energy_above_hull_meV_per_atom": 54, "magnetic_order": "none"}, "notes_on_the_results": {"notes": ["We haven't compared a gradient at Hg, Tl1 and Tl2 with measurement, so the known error doesn't cover it.", "Where the asymmetry is near 1, Vzz's sign and axis say little.", "The remaining notes are on the crystal's structure and ground state.", "In r²SCAN+rVV10, a gap as narrow as this crystal's is often half the real one, or less."]}, "run_times": {"this_property": ["r²SCAN+rVV10 single point with electric field gradients (11 atoms, 120 k-points): 34 s on 4 vCPUs (Intel Xeon)."]}}